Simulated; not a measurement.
{"formula": "K2TiTeS2", "space_group": "Cmcm", "property": "refractive index and optical absorption", "method": {"name": "r²SCAN+rVV10 by independent particles, moved to HSE06's gap, without excitons, local fields, phonons or spin–orbit coupling", "program": "dft", "known_error": "In our tests on 54 crystals with direct gaps over 1.2 eV, it missed the refractive index measured below the gap by 3% on average, while Abbe numbers were about a quarter too high, and absorption near the edge was often only half the measured."}, "notes": ["If p, d or f levels of Te form a band edge, spin–orbit coupling mixes them, which can brighten a weak or forbidden transition, though not one that parity forbids, and can shrink the spread between polarisations.", "The onsets share the error of HSE06's gap. In our tests on 150 semiconductors to which it gave 1 to 4 eV, HSE06 missed the measured gap by 0.3 eV on average, and was up to about 1 eV too narrow in ionic ones.", "Coordinates of k are in the reciprocal axes of the conventional cell.", "The remaining notes are on the crystal's structure and ground state.", "Without spin–orbit coupling, a narrow gap in r²SCAN+rVV10 of a compound of Sb, Te, Hg or Tl can be too wide as well as too narrow."], "values": {"refractive_index_at_long_wavelengths": 2.49, "electronic_permittivity": 6.22, "refractive_index_at_589_nm": 3.3, "refractive_index_at_589_nm_by_polarisation": {"along a": 2.58, "along b": 3.32, "along c": 3.99}, "birefringence_at_long_wavelengths": 0.33, "birefringence_at_589_nm": 1.406, "abbe_number": null, "onset_of_direct_absorption_at_1_per_μm_eV": 1.94, "onset_above_band_gap_eV": 0.52, "onset_of_direct_absorption_at_10_per_μm_eV": 2.05, "direct_absorption_at_589_nm_per_μm": 20, "efficiency_of_an_ideal_solar_cell_0.5_μm_thick_by_direct_absorption_percent": 20.0}, "structure": {"cell": {"a": 11.417, "b": 9.131, "c": 6.497}, "sites": [["K", "8g", 0.1687, 0.1876, 0.25], ["Ti", "4c", 0, 0.5703, 0.25], ["Te", "4c", 0, 0.8532, 0.25], ["S", "8e", 0.3577, 0, 0]], "relaxed_in": "r²SCAN+rVV10", "starting_structure": "a calculated one, made by putting other elements into a structure from the Materials Project or the Crystallography Open Database and relaxing it with the learned potential PET-OMat"}, "ground_state": {"method": "r²SCAN+rVV10", "program": "dft", "energy_above_hull_meV_per_atom": 0, "magnetic_order": "none"}, "notes_on_the_results": {"notes": ["Every transition is moved up by 0.53 eV, which makes the least direct gap 1.41 eV, as in HSE06. That is also its band gap.", "The transition across r²SCAN+rVV10's least direct gap, at the zone-boundary point k = (1, 0, 0), is weak: its Kane energy 2|p|²/m is 0.03 eV, as a mean over polarisations (0.00 along a, 0.00 along b and 0.10 along c). The first transition at that point whose mean Kane energy is 1 eV or more lies 0.64 eV higher.", "Direct absorption that is under 1 per μm, but can still matter in a thick piece, begins at the least direct gap of 1.41 eV.", "Some polarisation reaches 1 per μm at 1.91 eV, and at 2.04 eV all of them do, a spread of 0.12 eV. By axis, it is first reached at 1.91 eV along a, 2.04 eV along b and 1.92 eV along c.", "Up to 8 eV, the mean ε₂, smoothed by 0.1 eV, has peaks of 7.3 at 3.2 eV, 5.1 at 5.3 eV and 5.5 at 7.5 eV.", "Light of 589 nm lies above the direct gap, so the index there is the real part of a complex one, which we haven't tested and which can change fast with the wavelength. The mean index doesn't rise from 656 nm to 486, where it is 3.04 and 2.85, so it has no Abbe number.", "The mean indices, the absorption, its onsets and the efficiency are from n and k averaged over the three principal polarisations, whose permittivities are the eigenvalues of the complex tensor. The electronic permittivity is the mean of those eigenvalues in the static limit, and so needn't be the mean index squared. At 589 nm the three polarisations have indices of 2.58, 3.32 and 3.99, and coefficients 4πk/λ of 5.0, 1.3 and 52 per μm. Where the polarisations differ much, a real film or powder can be far from their mean, depending on its grains' size and orientation.", "Sunlight (AM1.5G) offers 32.4 mA/cm² above the band gap of 1.41 eV, of which a film 500 nm thick on a mirror, with no reflection at its front, absorbs 19.7. With only the radiative loss of a perfect absorber with that gap, a film's efficiency would be 20.0%."]}, "run_times": {"this_property": ["HSE06 single point with band energies (12 atoms, 54 k-points, bands at 4 k-points): 23 s on 16 vCPUs (AMD EPYC).", "r²SCAN+rVV10 single point with independent-particle optics (12 atoms, 90 k-points, 129 bands, k·p interpolation between the k-points): 85 s on 4 vCPUs (Intel Xeon).", "r²SCAN+rVV10 single point with independent-particle optics (12 atoms, 90 k-points, 1 k-point for the optics, 29 empty bands): 33 s on 4 vCPUs (Intel Xeon).", "Together these used 14 vCPU-minutes."]}}